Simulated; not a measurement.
{"material": "amorphous Nd₀.₇Y₀.₃O₁.₅ on 4H-SiC", "family": "amorphous insulators on GaN and silicon carbide", "design": {"channel": "4H-SiC", "host": "Nd", "guest": "Y", "share": 0.3, "nitrogen": 0}, "what": "one cell of amorphous Nd₀.₇Y₀.₃O₁.₅", "formula": "Nd28Y12O60", "method": "Quenched from the melt with the learned potential PET-MAD, which also gave the vibrations, and relaxed with its cell in r²SCAN (our DFT code). The gap with vibrations is from one snapshot, so its difference from the gap at rest is noisy. A gap is at Γ. It passes over one filled level for every 20 anions, and up to as many empty ones that are spread over fewer than ten atoms. The optical permittivity is from r²SCAN in VASP.", "check_against_measurements": {"summary": "Barriers for holes were compared with 18 photoemission values from three groups, mostly of simple oxides on GaN. A change of insulator within one group's values was 0.63 eV off, against 1.03 eV for predicting no change, but among the metal oxides alone it was hardly better than predicting no change. Barriers for electrons failed the same check (1.6 eV off, no better than no change), and oxynitrides, the interface's own dipole and the other properties are unchecked.", "properties": {"barrier for holes": {"bar": "missed, with an error in a change of 0.63 eV, where 0.5 was allowed and predicting no change gives 1.03", "least_change_taken_as_resolved": "0.65 eV"}}, "failed": {"barrier for electrons": "an error in a change of 1.63 eV, against a bar of 0.50 and 1.60 for predicting no change"}}, "known_limit": "Against 12 measured cases on GaN and SiC, ten of this method's conduction edges were within about 0.8 eV, as often high as low. MgO's was about 3 eV too low, and that of an oxide of Al and Ti 1.5 eV too high. So a change in the barrier for electrons between insulators was no better than predicting none. Where our DFT code holds a lanthanide's 4f shell in the core, it uses pslibrary's PAW files with an added f projector. That projector was set by agreement with VASP, so a repeat in VASP isn't wholly independent.", "caveats": ["The learned potential treated Nd as La. DFT has Nd with its 4f shell in the core, so the edges leave out any 4f levels.", "By our own rule, a cell is partly crystallised if its cations' strongest Bragg peak is over half a perfect crystal's. Glassy ones have 0.15 to 0.4 of it, and some lie between.", "The hybrid's gaps of these glasses can miss those of real films by about 2 eV either way. Silica's is 9.9 eV against a measured 8.9 (Afanas'ev and Stesmans, 2000), and MgO's barriers on GaN are 2.3 eV for holes and 0.1 for electrons, against a measured 1.2 and 2.8 (Supardan and colleagues, 2019)."], "quench_ps": 14.1, "partly_crystallised": false, "density_g_cm3": 5.97, "optical_permittivity_zz": 3.891, "gap_ev": {"r2scan": 3.537, "hse06": 4.48, "dielectric_dependent_pbe0": 5.27, "dielectric_dependent_pbe0_with_vibrations": 4.954}, "cations": {"Nd": {"anions_around": 6.214, "median_bond_angstrom": 2.405}, "Y": {"anions_around": 5.667, "median_bond_angstrom": 2.27}}, "largest_force_left_ev_angstrom": 0.072, "structure_from_learned_potential": {"lattice_angstrom": [[12.052, 0.0, 0.0], [0.0, 12.052, 0.0], [0.0, 0.0, 12.052]], "sites_fractional": [["Nd", 0.6675, 0.516, 0.4294], ["O", 0.9566, 0.1026, 0.9718], ["O", 0.5153, 0.8746, 0.78], ["Y", 0.6737, 0.8223, 0.4032], ["Nd", 0.2374, 0.1613, 0.5413], ["Nd", 0.9552, 0.6012, 0.3462], ["Y", 0.8733, 0.1923, 0.1083], ["Nd", 0.1325, 0.7657, 0.54], ["O", 0.2558, 0.9242, 0.8902], ["O", 0.6845, 0.1901, 0.079], ["O", 0.5258, 0.1777, 0.2606], ["Nd", 0.4083, 0.6869, 0.3453], ["O", 0.0576, 0.5062, 0.2207], ["Y", 0.1816, 0.8464, 0.2633], ["O", 0.8214, 0.751, 0.298], ["Nd", 0.4784, 0.3626, 0.6659], ["Nd", 0.4815, 0.5427, 0.9498], ["O", 0.6443, 0.4641, 0.0191], ["Nd", 0.7704, 0.5016, 0.8541], ["Y", 0.9054, 0.892, 0.2308], ["O", 0.0792, 0.4475, 0.4636], ["O", 0.4909, 0.5253, 0.552], ["Y", 0.6643, 0.0022, 0.0996], ["O", 0.8817, 0.6261, 0.7524], ["Y", 0.6779, 0.368, 0.17], ["Nd", 0.9739, 0.308, 0.3605], ["O", 0.5433, 0.8642, 0.529], ["O", 0.8473, 0.1773, 0.4726], ["Nd", 0.9614, 0.0258, 0.5139], ["Nd", 0.1291, 0.0112, 0.0175], ["Nd", 0.2528, 0.5077, 0.5001], ["O", 0.0353, 0.9088, 0.364], ["Y", 0.4255, 0.0186, 0.2455], ["O", 0.649, 0.371, 0.7565], ["Nd", 0.9873, 0.4527, 0.0552], ["Nd", 0.4105, 0.0322, 0.8385], ["O", 0.8546, 0.3264, 0.9697], ["Nd", 0.517, 0.6955, 0.645], ["O", 0.7741, 0.9409, 0.5049], ["O", 0.2987, 0.7167, 0.1775], ["Nd", 0.6429, 0.8042, 0.9004], ["O", 0.3528, 0.6761, 0.8914], ["O", 0.0176, 0.8886, 0.8879], ["O", 0.208, 0.9601, 0.5907], ["O", 0.0062, 0.0944, 0.713], ["Y", 0.8431, 0.7571, 0.6329], ["Nd", 0.0031, 0.2484, 0.8396], ["O", 0.746, 0.135, 0.7308], ["O", 0.3559, 0.0969, 0.4112], ["O", 0.1575, 0.5992, 0.6539], ["O", 0.3578, 0.4409, 0.8041], ["O", 0.0814, 0.1727, 0.4482], ["Nd", 0.7107, 0.6578, 0.149], ["O", 0.8186, 0.0445, 0.2113], ["O", 0.5948, 0.6762, 0.3197], ["Nd", 0.9802, 0.505, 0.6262], ["Nd", 0.6987, 0.1304, 0.3517], ["O", 0.5945, 0.292, 0.5025], ["O", 0.324, 0.5036, 0.3218], ["O", 0.5427, 0.7073, 0.0421], ["O", 0.6936, 0.6871, 0.5426], ["O", 0.2622, 0.972, 0.1495], ["O", 0.7977, 0.27, 0.2659], ["O", 0.8546, 0.6047, 0.0107], ["O", 0.1525, 0.688, 0.3642], ["O", 0.8959, 0.3697, 0.7339], ["Nd", 0.6567, 0.2228, 0.8945], ["O", 0.9955, 0.8704, 0.6456], ["Nd", 0.7686, 0.2892, 0.608], ["Nd", 0.4437, 0.309, 0.3644], ["O", 0.316, 0.4614, 0.0454], ["Nd", 0.294, 0.3071, 0.9301], ["O", 0.7863, 0.5115, 0.2457], ["Nd", 0.3665, 0.8137, 0.0258], ["O", 0.1938, 0.1431, 0.873], ["O", 0.4329, 0.0592, 0.6512], ["O", 0.4632, 0.2206, 0.8648], ["Nd", 0.8594, 0.9987, 0.8333], ["O", 0.6053, 0.9545, 0.2822], ["O", 0.6107, 0.6297, 0.8142], ["Y", 0.1232, 0.9606, 0.7524], ["O", 0.3436, 0.7355, 0.5349], ["O", 0.9616, 0.671, 0.5219], ["O", 0.5647, 0.4281, 0.2896], ["O", 0.7911, 0.8417, 0.0622], ["Y", 0.9702, 0.7465, 0.9917], ["O", 0.101, 0.6206, 0.0041], ["O", 0.3277, 0.331, 0.5361], ["Nd", 0.63, 0.9896, 0.6501], ["O", 0.015, 0.2824, 0.165], ["O", 0.7502, 0.8646, 0.7466], ["Nd", 0.2054, 0.5739, 0.8442], ["O", 0.4874, 0.9662, 0.0627], ["O", 0.0469, 0.8478, 0.1268], ["O", 0.843, 0.4421, 0.4889], ["Y", 0.2253, 0.5524, 0.1748], ["O", 0.3526, 0.8747, 0.3422], ["O", 0.678, 0.0177, 0.9165], ["Y", 0.3758, 0.9304, 0.5156], ["O", 0.1163, 0.3938, 0.8968]]}, "structure_after_r2scan": {"lattice_angstrom": [[11.765, 0.231, -0.232], [0.231, 12.01, 0.311], [-0.232, 0.311, 11.957]], "sites_fractional": [["Nd", 0.6484, 0.5176, 0.4474], ["O", 0.9552, 0.1099, 0.9706], ["O", 0.5049, 0.861, 0.7791], ["Y", 0.6617, 0.818, 0.3834], ["Nd", 0.2464, 0.1656, 0.5472], ["Nd", 0.993, 0.6194, 0.3117], ["Y", 0.8668, 0.1994, 0.1049], ["Nd", 0.1334, 0.7694, 0.5461], ["O", 0.2636, 0.9132, 0.8991], ["O", 0.676, 0.1772, 0.059], ["O", 0.5239, 0.1905, 0.2604], ["Nd", 0.3995, 0.6808, 0.3814], ["O", 0.1185, 0.5292, 0.189], ["Y", 0.1896, 0.8393, 0.2713], ["O", 0.8022, 0.7441, 0.2683], ["Nd", 0.4746, 0.3896, 0.6749], ["Nd", 0.4868, 0.5435, 0.9446], ["O", 0.6478, 0.455, 0.0238], ["Nd", 0.7785, 0.5031, 0.8514], ["Y", 0.9044, 0.8893, 0.284], ["O", 0.0547, 0.4605, 0.4321], ["O", 0.4794, 0.5503, 0.5511], ["Y", 0.6591, 0.9962, 0.0799], ["O", 0.8597, 0.6187, 0.7188], ["Y", 0.6033, 0.3276, 0.1524], ["Nd", 0.94, 0.3167, 0.3588], ["O", 0.5583, 0.8906, 0.5291], ["O", 0.8354, 0.1719, 0.4729], ["Nd", 0.9788, 0.0359, 0.5239], ["Nd", 0.1343, 0.015, 0.0109], ["Nd", 0.2284, 0.4975, 0.4889], ["O", 0.0624, 0.9065, 0.3899], ["Y", 0.4206, 0.0266, 0.2459], ["O", 0.6593, 0.3791, 0.7515], ["Nd", 0.9913, 0.4517, 0.0744], ["Nd", 0.415, 0.0323, 0.8586], ["O", 0.8691, 0.3357, 0.9571], ["Nd", 0.5294, 0.7146, 0.6456], ["O", 0.8108, 0.9266, 0.4415], ["O", 0.3143, 0.7119, 0.1996], ["Nd", 0.6591, 0.784, 0.8975], ["O", 0.3083, 0.6281, 0.9813], ["O", 0.0254, 0.8874, 0.9074], ["O", 0.1967, 0.9706, 0.5896], ["O", 0.015, 0.0889, 0.7296], ["Y", 0.8414, 0.7691, 0.6122], ["Nd", 0.0148, 0.2536, 0.847], ["O", 0.7484, 0.1317, 0.7293], ["O", 0.3566, 0.1125, 0.4095], ["O", 0.1483, 0.5843, 0.6469], ["O", 0.3584, 0.4577, 0.8172], ["O", 0.0732, 0.1905, 0.4649], ["Nd", 0.6989, 0.6056, 0.1633], ["O", 0.8242, 0.0379, 0.2026], ["O", 0.5803, 0.6717, 0.318], ["Nd", 0.9604, 0.5136, 0.6005], ["Nd", 0.7087, 0.1121, 0.3382], ["O", 0.5878, 0.3265, 0.5196], ["O", 0.346, 0.4893, 0.337], ["O", 0.545, 0.7058, 0.0365], ["O", 0.6868, 0.6931, 0.5323], ["O", 0.2542, 0.9651, 0.1553], ["O", 0.7706, 0.2676, 0.2475], ["O", 0.7932, 0.6473, 0.9909], ["O", 0.1864, 0.6793, 0.39], ["O", 0.9149, 0.3653, 0.7181], ["Nd", 0.6561, 0.2221, 0.874], ["O", 0.9984, 0.865, 0.655], ["Nd", 0.7711, 0.2868, 0.6096], ["Nd", 0.4494, 0.3166, 0.3821], ["O", 0.4064, 0.3987, 0.0812], ["Nd", 0.3174, 0.3076, 0.9386], ["O", 0.8731, 0.5092, 0.2157], ["Nd", 0.3718, 0.805, 0.0435], ["O", 0.2178, 0.1469, 0.9011], ["O", 0.417, 0.0635, 0.6595], ["O", 0.465, 0.2319, 0.8402], ["Nd", 0.8608, 0.9931, 0.8424], ["O", 0.6016, 0.9609, 0.2639], ["O", 0.6027, 0.6181, 0.8085], ["Y", 0.1282, 0.9452, 0.7578], ["O", 0.3456, 0.7597, 0.5603], ["O", 0.9585, 0.6871, 0.4938], ["O", 0.5878, 0.4402, 0.2845], ["O", 0.7938, 0.8859, 0.0005], ["Y", 0.9465, 0.7545, 0.012], ["O", 0.0293, 0.6083, 0.9498], ["O", 0.3307, 0.3346, 0.5464], ["Nd", 0.6111, 0.9984, 0.6767], ["O", 0.0057, 0.2819, 0.1808], ["O", 0.7522, 0.8665, 0.7391], ["Nd", 0.1785, 0.5661, 0.8461], ["O", 0.4705, 0.9776, 0.0587], ["O", 0.0289, 0.7971, 0.1764], ["O", 0.8242, 0.4324, 0.4853], ["Y", 0.2904, 0.5372, 0.1605], ["O", 0.3662, 0.8789, 0.3502], ["O", 0.6254, 0.0254, 0.8852], ["Y", 0.3753, 0.9382, 0.5223], ["O", 0.1356, 0.3906, 0.9172]]}, "run_times": ["r²SCAN and HSE06 on the channel's crystal in our DFT code (8 atoms): 8 s on 16 vCPUs (Intel Xeon).", "melt, quench and vibrations of the glass with PET-MAD, 6 runs (100 atoms): 1,674 to 1,857 s each on 4 vCPUs (AMD EPYC).", "r²SCAN relaxation of the glass in our DFT code, 6 runs (100 atoms): 216 to 1,035 s each on 16 vCPUs (Intel Xeon).", "levels of the glass in our DFT code, once with HSE06 and twice with dielectric-dependent PBE0, 6 runs (100 atoms): 353 to 1,358 s each on 16 vCPUs (Intel Xeon).", "melt and quench of the insulator on the channel with PET-MAD, 10 runs (270 atoms): 1,074 to 1,555 s each on 16 vCPUs (AMD EPYC).", "r²SCAN relaxation of the stack in our DFT code, 10 runs (366 atoms): 333 to 855 s each on 16 vCPUs (Intel Xeon)."]}